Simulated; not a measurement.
{"formula": "PdAl", "space_group": "Pm-3m", "property": "relaxed structure and ground state", "method": {"name": "r²SCAN+D4", "program": "dft", "in_general": "The crystal is relaxed with density functional theory in a plane-wave PAW code, using r²SCAN+D4, with spin. That is r²SCAN, a meta-GGA functional, with the D4 correction for dispersion forces. DFT starts from a learned potential's guess (PET-MAD or PET-OMat) where that lies near the starting structure, and from the starting structure too where the guess goes far. A few collinear magnetic orders are tried wherever a moment survives, and the relaxation keeps the starting symmetry unless such an order lowers it. All this is at 0 K, for perfectly ordered crystals, without zero-point energy, spin–orbit coupling or a Hubbard U. D4 adds an attraction between pairs of atoms, whose strength goes by their elements, their numbers of neighbours and their estimated charges, and a term for triples. For many elements the pairs' strength can change abruptly with the number of neighbours, which put steps of up to 40 meV per atom in the energies of their measured crystals as we scaled the cells. Such steps turned up with Be, Na, Mg, K, Ca, Cr, Mn, Fe, Co, Ni, Rb, Sr, Tc, Ru, Pd, In, Sn, Cs, Ba, Eu, Re, Os, Tl and Pb, though seldom with some of them. Smaller ones, of up to about 7 meV per atom, also turned up with some of the other elements, most often Mo and W."}, "notes": ["The dispersion term of r²SCAN+D4 can change abruptly with an atom's number of neighbours. As we scaled measured crystals' cells, this put steps of up to 23 meV per atom in the energies of some with Pd. We didn't check this crystal or its elements' references for such a step. One could make its cell and energy wrong."], "values": {"volume_Å3_per_atom": 14.08, "density_g_per_cm3": 7.87, "formation_energy_eV_per_atom": -0.904, "band_gap_eV": 0.0, "magnetic_order": "none"}, "structure": {"cell": {"a": 3.042}, "sites": [["Pd", "1a", 0, 0, 0], ["Al", "1b", 0.5, 0.5, 0.5]], "relaxed_in": "r²SCAN+D4", "starting_structure": "a calculated one from the Materials Project", "before_relaxation": {"space_group": "Pm-3m", "cell": {"a": 3.051}, "sites": [["Pd", "1a", 0, 0, 0], ["Al", "1b", 0.5, 0.5, 0.5]]}}, "notes_on_the_results": {"notes": ["Relaxed PdAl: space group Pm-3m, 2 atoms in the primitive cell, 14.08 Å³ per atom, 7.87 g/cm³", "Neighbours: Pd has 8 Al at 2.63 Å and 6 Pd at 3.04 Å. Al has 8 Pd at 2.63 Å and 6 Al at 3.04 Å.", "Formation energy: −0.904 eV per atom, from fcc Pd (space group Fm-3m, ferromagnetic in r²SCAN+D4, unlike the real metal; the moments lower it by about 10 meV per atom) and fcc Al (space group Fm-3m).", "Magnetism: no moments. No lower state came from starting with parallel spins.", "Band gap (r²SCAN+D4): none, so it is a metal. The density of states at the Fermi level, averaged over about 0.1 eV, is 0.30 per eV per atom."]}, "run_times": {"this_calculation": ["r²SCAN+D4 single point, 4 runs (2 atoms): from 3 s (500 k-points, spin-polarised) to 8 s (2,048 k-points, spin-polarised, light settings) on 4 vCPUs, summing to 20 s.", "r²SCAN+D4 relaxation, 2 runs (2 atoms): 6 s (8,788 k-points, 4 steps) and 8 s (3,456 k-points, 5 steps) on 4 vCPUs.", "r²SCAN+D4 single point with band energies (2 atoms, 1,458 k-points, bands at 248 k-points): 6 s on 4 vCPUs (Intel Xeon).", "Together these used 2.7 vCPU-minutes."]}}